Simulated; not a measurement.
{"formula": "Fe2RuGe", "space_group": "F-43m", "property": "Mössbauer parameters", "of": {"nucleus": "99Ru"}, "method": {"name": "r²SCAN", "program": "dft", "known_error": "In our tests its isomer shifts missed 11 measured ones by 0.06 mm/s on average, of a range of 1.9."}, "notes": ["The parameters are for atoms at rest. Velocities are for the γ ray of 89.4 keV.", "The hyperfine field rests on the calculated magnetic order, leaves out its orbital and dipolar parts, which can be as large, and isn't given as a value. In our tests on two oxides, with parallel spins, it was 0.9 and 2.9 times the measured one.", "The isomer shift is against Ru metal, from the density at the nucleus by a straight line that is fitted to the measured shifts of 11 sites. Four of those are complex ions, which we calculated in salts of our own choice.", "The remaining notes are on the crystal's structure and ground state.", "r²SCAN puts the magnetic metals Cr, Fe and Co too low in energy beside many of their compounds, so one that has been made can seem unstable, most of all where that element is among its competing phases.", "r²SCAN can give a metal moments that are too large, or that the real one lacks, and can choose the wrong order."], "values": {"sites": {"Ru": {"isomer_shift_mm_per_s": -0.38, "quadrupole_coupling_mm_per_s": 0, "contact_hyperfine_field_T": null}}}, "structure": {"cell": {"a": 5.866}, "sites": [["Fe", "4a", 0, 0, 0], ["Fe", "4c", 0.25, 0.25, 0.25], ["Ru", "4b", 0.5, 0.5, 0.5], ["Ge", "4d", 0.75, 0.75, 0.75]], "relaxed_in": "r²SCAN", "starting_structure": "a calculated one from the Open Quantum Materials Database"}, "ground_state": {"method": "r²SCAN", "program": "dft", "energy_above_hull_meV_per_atom": 57, "magnetic_order": "ferromagnetic"}, "notes_on_the_results": {"notes": ["At Ru the calculation gives a contact hyperfine field of −46.7 T, counted as positive along the crystal's net spin moment.", "By Löwdin's projections, Ru's d orbitals hold 7.61 electrons. These counts move charge from anions to cations, so they compare only between sites with like neighbours, and to about 0.03 electron."]}, "run_times": {"this_property": ["r²SCAN single point with electric field gradients (4 atoms, 27×27×27 k-mesh, spin-polarised): 45 s on 16 vCPUs (AMD EPYC).", "r²SCAN single point with electric field gradients (4 atoms, 20×20×20 k-mesh, spin-polarised): 85 s on 4 vCPUs (Intel Xeon).", "r²SCAN single point (4 atoms, 16×16×16 k-mesh, spin-polarised): 46 s on 4 vCPUs (AMD EPYC).", "Together these used 21 vCPU-minutes."]}}